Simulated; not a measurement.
{"subject": "Diffusion of one Ru adatom on two layers of pseudomorphic W on Ta(110)", "series": ["Adatoms on two layers of pseudomorphic W on Ta(110), in which the adatom changes", "Ru adatoms on Ta(110), with a pseudomorphic cap beneath them, in which the cap changes"], "substrate": "The cell has Ta₄₈W₃₂ and one adatom, in 11.41 × 11.41 Å at 109°, and is 24.8 Å high. It was cut from the bcc crystal (a = 3.294 Å in r²SCAN+rVV10), with close-packed rows along x, and its lowest 32 atoms are held. The added element's arrangement is a chosen model, begun on the sites that continue the metal's own stacking, and wasn't compared with others, such as mixed, clustered or misfitted ones. The clean slab was relaxed in each semilocal method, also from one random shake, which found nothing lower by over 0.02 eV. No other reconstruction was tried, whatever the real face does.", "method": {"r²SCAN+rVV10": "Plane-wave PAW in the DFT code, with a cutoff of 450 eV (the middle of a smooth one), 3 × 3 k-points centred on Γ, Gaussian smearing of 0.15 eV extrapolated to zero, and a dipole correction. Spin is collinear, with a free moment. Each site and saddle is converged to 0.03 eV/Å on DFT's own forces, and each saddle's DFT curvature along its path is negative or nearly zero, unless a doubt says otherwise. Forces had an SCF tolerance of 1e-6 eV an atom, which is looser than the default. Each energy had the default, and the program's search for lower electronic states.", "PBEsol": "Converged in the same way at its own lattice constant (-0.4%), with a cutoff of 420 eV. Its points began at r²SCAN+rVV10's, and it had no search of its own for other sites or paths.", "RPBE": "Converged in the same way at its own lattice constant (+1.4%), with a cutoff of 420 eV. Its points began at r²SCAN+rVV10's, and it had no search of its own for other sites or paths.", "search": "The learned potential PET-MAD-S v1.6.0 and then PET-OMAD-S v1.0.0, corrected to this case's 10 r²SCAN+rVV10 points, proposed the structures. From 6 unlike places it found 1 site and traced 2 paths between sites, and 1 exchange with one surface atom, of which DFT followed the lowest if it came within about 0.6 eV of the hops. Every energy here is DFT's, but which sites a saddle joins, and the stability of each point in other directions, rest on that corrected potential. An exchange that DFT didn't follow can still end far below the adatom's lowest site.", "left_out": "The energies have no zero-point or thermal part, and no spin–orbit coupling. The cell is neutral, and the surface has no defects but those named."}, "known_errors": ["No measurement on a strained, capped, alloyed or partly covered metal was compared. Against 87 measured barriers on flat faces, mostly of metals, r²SCAN+rVV10's median error is 26% (0.08 eV), more often too high than too low, which misses our mark of 20%. Between cases that share an adatom or a substrate and differ by over 0.1 eV, it has the right order in 169 of 186 pairs, with a mean error of 47% of the mean difference. The measurements have errors too, and those of different laboratories sometimes differ severalfold. On the 67 that all three have, the median errors are 25% in r²SCAN+rVV10, 26% in PBEsol and 19% in RPBE.", "Against 26 measured adsorption energies of metal atoms, nearly all on metals, r²SCAN+rVV10's median error is 26% (0.53 eV; always guessing the measured median gives 15%), and it binds too strongly in 21. That misses our mark of 10%.", "A harder search from other starts, begun on another potential, was made for 24 random cases of this sort. It changed none of 31 barriers by over 0.03 eV, and 2 more had a value in only one of the searches. Rearranged structures are only met by chance, and it met one over 0.1 eV below the usual search's lowest in 1 of those cases. In one its lowest site was 1.6 eV (20%) higher.", "In 15 random cases on flat metals, two more layers with a finer k-mesh and more vacuum changed barriers by a mean of 0.01 eV (2% of their mean size) and at most 0.03 eV, and adsorption energies by a mean of 0.04 eV (1% or less of their mean size) and at most 0.14 eV. In 1 case the larger cell gave no barrier. In one more the two cells' lowest sites were unlike structures, 2.8 eV apart.", "In 11 random cases on flat metals, a wider cell changed barriers by a mean of 0.01 eV (3% of their mean size) and at most 0.07 eV, and adsorption energies by a mean of 0.04 eV (1% of their mean size) and at most 0.11 eV. In one more the two cells' lowest sites were unlike structures, 1.1 eV apart."], "meanings": "An adsorption energy is from the clean slab and the free atom, and is negative where the atom binds. A barrier for hopping is the highest saddle on the lowest route that was found from the adatom's lowest site to a copy of it, less that site's energy. A structure counts as rearranged, and not as a site, if an atom of the slab has left its place, or if the adatom lies over 2 Å below where it would touch the slab from above (by covalent radii).", "energies_eV": {"barrier for hopping, in the easiest direction": {"r²SCAN+rVV10": 0.833, "PBEsol": 0.839, "RPBE": 0.788}, "adsorption energy": {"r²SCAN+rVV10": -6.455, "PBEsol": -7.389, "RPBE": -5.997}}, "agreement_between_methods": ["The barrier for hopping spans 0.051 eV among these 3 methods, or 6% of their mean size.", "The adsorption energy spans 1.392 eV among these 3 methods, or 21% of their mean size.", "They agree on the sign of each energy that more than one of them gives."], "rates_per_second": {"about": "At 25, 100, 250 and 400 °C, for crossing one copy of that saddle from the site that its barrier counts from, by transition-state theory with no tunnelling or recrossing. Every method takes r²SCAN+rVV10's prefactors, which treat the adatom alone, on a held slab, as a quantum harmonic oscillator. The prefactors haven't been checked against measurements, and an error of 0.1 eV in a barrier changes a rate 49-fold at 25 °C and 5.6-fold at 400 °C.", "hopping, in the easiest direction": {"prefactor": "1.5e12, 1.5e12, 1.5e12, 1.5e12 (from vibrations of 1.5, 4.0 and 6.8 THz at the site, and 4.0 and 6.7 THz across the saddle)", "r²SCAN+rVV10": "1.3e-2, 8.5e0, 1.4e4, 8.8e5", "PBEsol": "1.0e-2, 7.1e0, 1.3e4, 7.9e5", "RPBE": "7.3e-2, 3.5e1, 3.9e4, 1.9e6", "fastest_over_slowest": "7.3, 4.9, 3.1, 2.4"}}, "routes_in_r²SCAN+rVV10": {"barrier for hopping, in the easiest direction": "Routes of this height span the whole plane. On the corrected potential one of them has 1 move, of 2.9 Å, and advances by (-2.9, 0.0) Å."}, "sites_and_saddles_in_r²SCAN+rVV10": {"lowest site": {"place": "a long bridge (the lattice's own site)", "nearest_neighbours_A": "2 W at 2.41, 1 W at 2.80, 1 W at 2.81", "height_over_the_clean_slab's_outermost_atom_A": 1.72, "most_displaced_atom_of_the_slab": "W, by 0.09 Å", "adatom's_Bader_charge_e": -0.69, "adatom's_Hirshfeld_moment_muB": 0.0, "change_in_the_work_function_eV": -0.29, "atoms_around_the_adatom_A": "Ru 0.00 0.00 0.00; W -0.99 -1.40 -1.69; W 0.99 1.41 -1.69; W 1.86 -1.31 -1.64; W -1.86 1.32 -1.64; W 0.00 0.00 -3.77"}, "saddle of the hop": {"energy_over_the_lowest_site_eV": 0.833, "place": "a short bridge", "nearest_neighbours_A": "2 W at 2.35", "height_over_the_clean_slab's_outermost_atom_A": 1.8, "most_displaced_atom_of_the_slab": "W, by 0.11 Å", "adatom's_Bader_charge_e": -0.56, "adatom's_Hirshfeld_moment_muB": 0.53, "cell's_moment_muB": 0.58, "change_in_the_work_function_eV": -0.24, "adatom's_rough_share_of_the_motion_along_the_path": 0.94, "atoms_around_the_adatom_A": "Ru 0.00 0.00 0.00; W 0.49 -1.45 -1.78; W -0.49 1.45 -1.78; W 2.34 1.34 -1.74; W -2.34 -1.34 -1.74; W 3.32 -1.37 -1.78; W -3.32 1.37 -1.78; W 1.42 0.02 -3.83; W -1.42 -0.02 -3.83"}}, "clean_surface": {"work_function_eV": {"r²SCAN+rVV10": 4.76, "PBEsol": 4.71, "RPBE": 4.47}, "top_layer's_d_band_centre_from_the_Fermi_level_eV": {"r²SCAN+rVV10": {"W": 0.22}}}, "free_atom": {"moment_muB": {"r²SCAN+rVV10": 4.0, "PBEsol": 4.0, "RPBE": 4.0}}, "run_times": ["r²SCAN+rVV10 relaxation of a bulk metal in the DFT code (1 atoms): 12 s on 8 vCPUs (AMD EPYC).", "r²SCAN+rVV10 relaxation of a clean slab (80 atoms): 1,236 s on 16 vCPUs (AMD EPYC).", "search for sites and paths on the learned potential PET-MAD-S v1.6.0 (81 atoms): 265 s on 8 vCPUs (AMD EPYC).", "r²SCAN+rVV10 single points that steer the search in the DFT code, 3 runs (81 atoms): 233 to 2,258 s each on 16 vCPUs (AMD EPYC, Intel Xeon).", "search for sites and paths on the learned potential PET-OMAD-S v1.0.0, corrected to the DFT points so far, 3 runs (81 atoms): 107 to 244 s each on 8 vCPUs (AMD EPYC).", "r²SCAN+rVV10 points that settle a minimum, and its search for lower states, in the DFT code (81 atoms): 1,306 s on 16 vCPUs (AMD EPYC).", "convergence of a site or saddle in the DFT code, with no result as it ran out of memory: 1,172 s on 16 vCPUs (AMD EPYC).", "r²SCAN+rVV10 points that settle a saddle, and its search for lower states, in the DFT code (81 atoms): 2,078 s on 32 vCPUs (AMD EPYC).", "r²SCAN+rVV10 single point of a clean slab, with the search for lower states, in the DFT code (80 atoms): 2,513 s on 16 vCPUs (Intel Xeon).", "r²SCAN+rVV10 states of a free atom in the DFT code (1 atoms): 40 s on 8 vCPUs (AMD EPYC).", "r²SCAN+rVV10 single points for the adatom's vibrations in the DFT code, 2 runs (81 atoms): 674 to 2,063 s each on 16 vCPUs (Intel Xeon).", "PBEsol relaxation of a bulk metal in the DFT code (1 atoms): 8 s on 8 vCPUs (AMD EPYC).", "PBEsol relaxation of a clean slab, 2 runs (80 atoms): 43 to 527 s each on 16 vCPUs (AMD EPYC).", "PBEsol single point of a clean slab, with the search for lower states, in the DFT code (80 atoms): 1,170 s on 16 vCPUs (Intel Xeon).", "PBEsol states of a free atom in the DFT code (1 atoms): 14 s on 8 vCPUs (AMD EPYC).", "PBEsol points that settle a minimum, and its search for lower states, in the DFT code (81 atoms): 849 s on 16 vCPUs (Intel Xeon).", "PBEsol points that settle a saddle, and its search for lower states, in the DFT code (81 atoms): 1,303 s on 16 vCPUs (Intel Xeon 6975P-C).", "RPBE relaxation of a bulk metal in the DFT code (1 atoms): 9 s on 8 vCPUs (AMD EPYC).", "RPBE relaxation of a clean slab, 2 runs (80 atoms): 52 to 631 s each on 16 vCPUs (AMD EPYC).", "RPBE single point of a clean slab, with the search for lower states, in the DFT code (80 atoms): 682 s on 16 vCPUs (AMD EPYC).", "RPBE states of a free atom in the DFT code (1 atoms): 16 s on 8 vCPUs (AMD EPYC).", "RPBE points that settle a minimum, and its search for lower states, in the DFT code (81 atoms): 1,701 s on 16 vCPUs (Intel Xeon).", "RPBE points that settle a saddle, and its search for lower states, in the DFT code (81 atoms): 1,186 s on 16 vCPUs (AMD EPYC)."]}